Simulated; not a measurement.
{"material": "amorphous La₈₄Al₁₆ oxide", "nominal_atomic_percent": {"Al": 6.4, "La": 33.6, "O": 60.0}, "how_its_cells_were_made": "The learned potential PET-MAD-S 1.6 cooled 6 melts of about 100 atoms (starting temperature 3700 to 4200 K) at 80 to 92 K/ps, with its pressure corrected to DFT's, to 45% of their starting temperature, and then to 300 K in a few ps. VASP, in r²SCAN+rVV10 without spin, then relaxed each glass's atoms and volume at 0 K. Springs kept the hot anions from pairing. So fast a quench leaves more disorder than a real glass has, and the composition may really crystallise or unmix.", "cell": "Number 4 of 6. One cell's values scatter about the glass's.", "atoms_in_the_cell": {"Al": 7, "La": 33, "O": 60}, "structure": {"method": "A learned potential's quench, last relaxed in r²SCAN+rVV10 by our DFT code.", "cubic_cell_side_angstrom": 11.823, "positions_angstrom": {"Al": [[7.73, 4.1, 3.92], [0.63, 1.79, 3.18], [9.19, 1.01, 0.16], [9.13, 2.39, 2.67], [3.21, 6.2, 3.11], [3.3, 3.4, 7.36], [4.19, 2.75, 10.45]], "La": [[10.04, 9.4, 11.35], [3.89, 3.04, 4.24], [0.28, 9.17, 7.6], [3.45, 0.63, 0.91], [2.35, 6.68, 6.14], [6.57, 9.44, 5.67], [0.25, 1.99, 11.11], [2.0, 5.18, 0.37], [8.64, 8.31, 2.83], [4.2, 5.64, 9.14], [0.46, 7.8, 2.84], [11.48, 4.64, 4.01], [2.36, 8.79, 11.27], [9.51, 7.08, 6.06], [7.79, 6.25, 8.96], [2.29, 0.02, 9.06], [9.89, 5.06, 0.43], [5.36, 0.84, 7.36], [5.94, 5.97, 5.77], [10.17, 11.04, 4.78], [4.52, 9.1, 2.31], [6.42, 0.42, 3.33], [5.67, 3.96, 1.26], [6.2, 11.2, 11.11], [7.63, 2.94, 10.02], [0.44, 10.99, 1.65], [6.73, 7.55, 11.7], [2.69, 10.73, 5.09], [11.74, 4.68, 8.52], [8.87, 2.98, 6.65], [4.76, 9.18, 8.59], [0.49, 1.67, 6.45], [8.91, 11.34, 8.32]], "O": [[10.42, 6.87, 3.96], [10.61, 0.01, 0.15], [9.63, 2.68, 11.61], [0.09, 4.35, 10.94], [7.41, 7.52, 7.18], [7.39, 5.0, 11.34], [7.55, 1.67, 8.06], [11.72, 6.79, 7.3], [10.83, 2.44, 2.95], [2.69, 7.29, 1.79], [5.63, 2.08, 11.24], [7.98, 10.53, 4.15], [5.02, 10.34, 4.18], [1.69, 5.91, 4.03], [9.32, 4.36, 8.71], [9.96, 9.43, 6.37], [6.85, 10.65, 7.71], [8.24, 0.56, 10.58], [7.6, 7.62, 4.64], [8.67, 4.12, 2.39], [0.4, 2.0, 8.82], [7.76, 9.45, 10.81], [5.48, 11.24, 1.45], [2.89, 1.82, 6.75], [1.74, 11.25, 11.32], [2.7, 1.98, 10.86], [6.45, 4.87, 8.06], [2.35, 9.42, 9.0], [5.72, 7.21, 9.66], [8.31, 4.93, 5.35], [0.49, 0.26, 4.05], [8.21, 2.37, 4.2], [4.71, 9.17, 11.52], [1.39, 2.9, 4.27], [5.32, 1.39, 5.13], [6.51, 8.02, 2.01], [1.09, 11.25, 6.95], [11.09, 3.77, 6.3], [4.17, 10.62, 6.84], [6.05, 4.39, 3.7], [10.67, 9.68, 2.88], [4.1, 4.41, 6.14], [0.31, 8.79, 0.61], [4.25, 7.27, 7.25], [3.63, 4.73, 2.27], [11.78, 5.54, 1.79], [9.97, 0.82, 6.57], [4.15, 4.36, 11.23], [2.16, 4.65, 7.87], [8.4, 1.12, 1.73], [1.5, 8.75, 5.25], [2.6, 10.58, 2.37], [9.16, 7.35, 0.5], [4.55, 11.62, 9.51], [4.78, 2.06, 2.29], [4.36, 2.99, 8.73], [10.59, 9.83, 9.25], [1.32, 1.56, 1.6], [4.21, 6.99, 4.29], [2.44, 6.58, 10.49]]}}, "density": {"method": "The volume that VASP's r²SCAN+rVV10 gave after the learned potential's quench.", "known_error": "It was 4% from the measured density (root mean square) in 45 oxide glasses and dense films.", "g_per_cm3": 5.76}, "thermal_conductivity": {"method": "Calculated by the harmonic theory of Allen and Feldman, in r²SCAN+rVV10 without spin, by our plane-wave PAW DFT code. That relaxed the cell's atoms again at its volume, to 0.003 eV/Å, and found its force constants by perturbation theory, at 500 eV and Γ. They were interpolated to 4×4×4 wavevectors, with the long-ranged forces of the Born charges. A mode's diffusivity sums its couplings to the others by the heat flux, and we gave that sum's delta function a Gaussian's standard deviation of 0.82 meV, which is four spacings of the lower half of the modes. The modes have Bose–Einstein statistics, and the structure is frozen at every temperature. Anharmonicity, the long free paths of sound waves, any electrons' heat and a film's interfaces are left out.", "known_error": "It usually reads low, and it failed its check on films. For about 55 bulk oxide glasses at room temperature, it gave a median 0.8 of the measured value, and 0.65 to 1.1 for eight in ten. About a quarter of those were measured as diffusivities, which we multiplied by our own heat capacities. For 19 oxide and nitride films the median was 0.8 too, but that range was 0.5 to 1.6, and it predicted the changes between one laboratory's films no better than assuming none. In–Zn and In–Ga–Zn oxides read 0.45 to 0.75, and no oxide of Hf or Zr could be checked. Other temperatures are nearly unchecked, and the cold values can be much lower still, as Si₃N₄'s was at 100 K.", "at_300_k_w_per_m_k": 0.714, "along_x_y_and_z_at_300_k_w_per_m_k": [0.704, 0.698, 0.741], "by_temperature_w_per_m_k": {"100 K": 0.416, "150 K": 0.546, "200 K": 0.628, "250 K": 0.68, "300 K": 0.714, "400 K": 0.754, "500 K": 0.775, "600 K": 0.787}}, "dielectric_response": {"method": "Perturbation theory in r²SCAN+rVV10 by our DFT code, on a shifted 2×2×2 mesh, with the ions' part from the harmonic modes at Γ. One soft mode can dominate that part in a cell.", "known_error": "These weren't themselves checked against measurements. In 356 oxide cells both constants were a median 2% above those of a method in VASP, whose static constant erred by about 25% against measured oxides. That one was 1.6 to 1.8 times too high for five of nine films with much La or Zr, and only 0.4 to 0.6 of the four highest measured constants, those of Nb₂O₅, SrTa₂O₆, LaLuO₃ and a bismuth borate.", "electronic_dielectric_constant": 4.02, "static_dielectric_constant": 24.0, "mean_born_charges_e": {"Al": 2.55, "La": 4.02, "O": -2.51}}, "run_times": ["r²SCAN+rVV10 relaxation, perturbation theory with a field and Allen–Feldman sums in our DFT code (100 atoms): 698 s on 16 vCPUs (AMD EPYC)."]}